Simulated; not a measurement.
{"formula": "TlInSe2", "space_group": "I4/mcm", "property": "the elastic constants, and the bulk, shear and Young's moduli", "method": {"name": "small strains, starting from the crystal as relaxed in PBE+D3", "program": "our DFT code", "run_in": "PBE+D3", "as_run": ["Our DFT code strained the relaxed crystal, in PBE+D3."], "in_general": "The cell is strained slightly along each independent direction, its atoms are relaxed, and the elastic constants are read from the stresses, in the ground state's own method and magnetic order. The moduli are Hill's means for a dense polycrystal at 0 K. They say how a perfect crystal gives at first, and nothing of when it yields or breaks. Our DFT code, VASP or ABINIT gives the forces and stresses, and our own scripts fit the constants to them. Outside our DFT code they also relax the atoms, and they correct VASP's stress for its cutoff."}, "notes": ["Our DFT code strained the relaxed crystal, in PBE+D3."], "values": {"bulk_modulus_in_GPa": 29, "shear_modulus_in_GPa": 15, "Young's_modulus_in_GPa": 39}, "structure": {"cell": {"a": 8.035, "c": 6.868}, "sites": [["Tl", "4a", 0, 0, 0.25], ["In", "4b", 0, 0.5, 0.25], ["Se", "8h", 0.176, 0.676, 0]], "relaxed_in": "PBE+D3", "starting_structure": "a measured one from the Crystallography Open Database"}, "notes_on_the_results": {"notes": ["Elastic constants in GPa (atoms relaxed under strains of about 1%, x along a and y in the plane of a and b): C₁₁ = 45.4, C₁₂ = 17.2, C₁₃ = 16.3, C₃₃ = 77.1, C₄₄ = 13.3, C₆₆ = 12.3.", "A polycrystal, by Hill's mean: bulk modulus 29.0 GPa, shear modulus 15.1 GPa, Young's modulus 38.6 GPa, Poisson's ratio 0.28."]}, "run_times": {"this_calculation": ["Our DFT code, PBE+D3 relaxation in a fixed cell for the elastic constants, 4 runs (8 atoms, 256 k-points): from 9 s (4 steps) to 45 s (7 steps) on 16 vCPUs, summing to 87 s.", "Our DFT code, PBE+D3 relaxation in a fixed cell for the elastic constants (8 atoms, 256 k-points, 1 step): 11 s on 4 vCPUs (Intel Xeon).", "Together these used 24 vCPU-minutes."]}}